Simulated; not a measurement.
{"material": "Pm-3m YPt₃(100) on P4/mmm CuAu(001)", "family": "joints between two conductors", "design": {"substrate": "CuAu", "film": "YPt3", "fit": 1}, "method": "One abrupt interface between two stoichiometric slabs in vacuum, at 0 K, with the film strained to the substrate. Indices are on the axes of each space group's standard setting. Each crystal was relaxed beforehand in r²SCAN+rVV10 in VASP. The learned potential PET-MAD ranked its faces and endings, and with D3 chose the arrangement, and but for magnetic metals and some other magnets set the film's thinning and inner displacements and each slab's far face, which DFT holds as they are. r²SCAN+rVV10 in our DFT code (PAW, 480 eV, dipole correction) relaxed up to 6 Å on each side of the interface, and the same atoms of each slab alone, for up to three pairs of endings. The values are those of the pair with the highest work of separation less the cost of its two cuts, which is the potential's less what the bare slabs gain in DFT.", "check_against_measurements": {"summary": "The works were compared with published values for 30 pairs. The 6 pairs of solid elements, whose values rest on estimated surface energies, were 0.27 J/m² off (root mean square), but the 24 of a metal on a carbide, nitride or boride, mostly measured as liquid drops and then raised by 28% (the median by which the solid metals' calculated surface energies exceed their liquids' measured surface tensions), were 1.3 J/m² too high on average, and their differences hardly beat predicting none (1.15 against 1.26 J/m²). The work functions of 41 faces, nearly all of elements, were 0.31 eV off, and 0.11 eV too low on average. Works between other compounds, and the distance, are unchecked. About a fifth of the library was added after this comparison: most of its magnets, ordered alloys and semimetals, every crystal of over 24 atoms, and those with Pr, Nd or a noble gas.", "properties": {"work of separation": {"bar": "missed, with an error in a change of 1.18 J/m², against a bar of 0.45 and 1.44 for predicting no change", "least_change_taken_as_resolved": "1.45 J/m²"}, "contact potential": {"bar": "missed, with an error in a change of 0.41 eV, against a bar of 0.30 and 0.82 for predicting no change", "least_change_taken_as_resolved": "0.45 eV"}}}, "warnings": ["Nothing tests how far the two crystals would react in time, or whether this interface could be grown. Other faces, endings or oxygen contents can give very different values."], "caution": "Some of these results are doubtful; see the notes after them.", "substrate": {"formula": "CuAu", "space_group": "P4/mmm", "face": "(001)", "cells_in_the_ending": 1, "outer_planes_before_relaxing": "Cu, Au at 1.7 Å", "on_the_relaxed_bare_face": "each element's outermost atom lies at a depth of 0.0 Å for Cu and 1.6 Å for Au", "bare_work_function_eV": 4.44}, "film": {"formula": "YPt3", "space_group": "Pm-3m", "face": "(100)", "cells_in_the_ending": 1, "outer_planes_before_relaxing": "Pt₂, YPt at 2.0 Å", "on_the_relaxed_bare_face": "each element's outermost atom lies at a depth of 0.0 Å for Pt and 1.9 Å for Y", "note": "The lattice lengths are the unstrained crystal's, and the bare levels the strained film's.", "bare_work_function_eV": 5.36}, "fit": "1 cell of YPt₃(100) on 2 of CuAu(001), with [001] along [110], in 16.8 Å² and 28 atoms; the film is strained by +0.2% and +0.2% in the plane and −0.2% along its normal", "values": {"work_of_separation_J_per_m2": 4.73, "shortest_distance_across_A": 2.6, "contact_potential_eV": 0.93}, "standard_errors": {}, "definitions": {"work_of_separation_J_per_m2": "The energy to part the interface into two relaxed slabs, with the film still strained.", "shortest_distance_across_A": "The shortest distance between an atom of the substrate and one of the film.", "contact_potential_eV": "The film's work function less the substrate's, on the bare faces that join."}, "search": ["the learned potential PET-MAD, with D3's dispersion, relaxed 32 placings of 4 pairs of endings, and has a work of separation of 4.97 J/m² for this one", "CuAu ends, before relaxing and in one cell of its face, in Cu, Au at 1.7 Å", "YPt₃ ends, before relaxing and in one cell of its face, in Pt₂, YPt at 2.0 Å"], "other_endings": ["in the same DFT with YPt₃ ending in YPt, Pt₂ at 2.0 Å, which ranks 1.06 J/m² behind: contact potential −0.44 eV and work of separation 3.68 J/m², with a bare work function of 4.00 eV for YPt₃ and Pt–Cu nearest across (its joined cell's furthest atom, of Y, moved 0.09 Å)"], "bonding": "shortest distance across 2.60 Å (Pt–Cu, the film's atom first); contacts within 1.17 times their covalent radii and 0.7 Å of both atoms' shortest: Pt–Cu 47.6 per nm² at 2.60–2.61 Å", "structure": {"cell_A": [[2.898, 2.898, 0.0], [-2.898, 2.898, 0.0], [0.0, 0.0, 38.4]], "symbols": "Au Cu Au Cu Au Cu Au Cu Au Cu Au Cu Au Cu Au Cu Y Pt Pt Pt Y Pt Pt Pt Y Pt Pt Pt", "substrate_atoms": 16, "positions_from_the_learned_potential_A": [[-1.45, 4.34, 7.26], [-0.0, 5.79, 8.91], [-1.45, 4.35, 10.63], [0.0, 0.0, 12.33], [1.45, 1.45, 14.05], [0.0, 5.79, 15.75], [1.45, 1.45, 17.45], [-0.0, 5.79, 19.15], [1.45, 4.34, 7.26], [-0.0, 2.9, 8.91], [-1.45, 1.45, 10.63], [0.0, 2.9, 12.33], [-1.45, 1.45, 14.05], [-0.0, 2.9, 15.75], [1.45, 4.35, 17.45], [-0.0, 2.89, 19.18], [-0.0, 5.78, 31.14], [-0.0, 2.89, 30.83], [-1.45, 4.33, 28.96], [1.45, 4.33, 28.96], [0.0, 5.78, 26.9], [0.0, 2.88, 26.88], [-1.45, 4.33, 24.87], [1.45, 4.33, 24.87], [0.0, 5.78, 22.82], [0.0, 2.89, 22.84], [-1.45, 4.34, 20.77], [1.45, 4.34, 20.78]], "relaxed_positions_A": [[-1.45, 4.34, 7.26], [-0.0, 5.79, 8.91], [-1.45, 4.35, 10.63], [0.0, 0.0, 12.33], [1.45, 1.45, 14.05], [0.0, 5.79, 15.77], [1.45, 1.45, 17.47], [0.0, 5.79, 19.15], [1.45, 4.34, 7.26], [-0.0, 2.9, 8.91], [-1.45, 1.45, 10.63], [0.0, 2.9, 12.33], [-1.45, 1.45, 14.05], [-0.0, 2.9, 15.75], [1.45, 4.34, 17.47], [-0.0, 2.89, 19.17], [-0.0, 5.79, 31.1], [-0.0, 2.9, 30.79], [-1.45, 4.34, 28.92], [1.45, 4.34, 28.92], [-0.0, 5.79, 26.86], [0.0, 2.89, 26.84], [-1.45, 4.34, 24.82], [1.45, 4.34, 24.82], [0.0, 5.79, 22.8], [-0.0, 2.89, 22.8], [-1.45, 4.34, 20.76], [1.45, 4.34, 20.76]], "largest_force_eV_per_A": 0.011}, "notes_on_the_results": {"warnings": ["The calculated cell of CuAu differs in shape from its measured one by over 5%, so the fit and the strains may not be the real crystal's."]}, "run_times": ["structure search with the learned potential PET-MAD and D3 (28 atoms): 115 s on 16 vCPUs (AMD EPYC).", "r²SCAN+rVV10 relaxation of a slab in our DFT code, 5 runs (12 to 28 atoms): 13 to 84 s each on 16 vCPUs (AMD EPYC, Intel Xeon).", "r²SCAN+rVV10 single point of a slab in our DFT code, 5 runs (12 to 28 atoms): 9 to 99 s each on 16 vCPUs (AMD EPYC, Intel Xeon)."]}